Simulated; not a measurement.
{"formula": "Er6Ni2Sn", "space_group": "Immm", "property": "plasma frequency and Fermi velocity", "method": {"name": "r²SCAN", "program": "Our DFT code and BoltzTraP2 26.3.1", "known_error": "In our tests on 28 metals, its plasma frequencies missed the measured ones by 13% in the median and were mostly too high, most of all in the magnets Fe and FeSn, at 1.7 and 2.6 times the measured."}, "notes": ["BoltzTraP2 interpolated the bands from 591 irreducible k-points. The sums over the Fermi surface are at 300 K, without spin–orbit coupling. The plasma frequency is Drude's, unscreened. All electrons are taken to have one mean free path λ, which isn't calculated. Correlations that make electrons heavier are left out.", "The remaining notes are on the crystal's structure and ground state.", "Er is calculated as trivalent, with its 4f electrons held in the core, so their moment and levels are left out. Its PAW file is pslibrary's, regenerated with an added f projector that was set by agreement with VASP.", "The ground state's values with spin–orbit coupling are our DFT code's without it, plus the changes that VASP finds in r²SCAN, since our DFT code can't add it with our PAW files that hold 4f electrons in the core."], "values": {"plasma_frequency_eV": 1.63, "rms_fermi_velocity_1e5_m_per_s": 1.79, "resistivity_times_mean_free_path_1e-16_ohm_m2": 36.1, "lowest_plasma_frequency_eV": 1.53, "highest_plasma_frequency_eV": 1.68, "resistivity_times_mean_free_path_along_best_axis_1e-16_ohm_m2": 31.8, "resistivity_times_mean_free_path_along_worst_axis_1e-16_ohm_m2": 39.4}, "structure": {"cell": {"a": 9.194, "b": 9.566, "c": 9.981}, "sites": [["Er", "8l", 0, 0.2932, 0.23], ["Er", "8m", 0.1913, 0, 0.1736], ["Er", "8n", 0.295, 0.3188, 0], ["Ni", "4g", 0, 0.1464, 0], ["Ni", "4i", 0, 0, 0.3744], ["Sn", "2b", 0, 0.5, 0.5], ["Sn", "2d", 0.5, 0, 0.5]], "relaxed_in": "r²SCAN", "starting_structure": "a calculated one from the Materials Project"}, "ground_state": {"method": "r²SCAN", "program": "our DFT code", "energy_above_hull_meV_per_atom": 32, "magnetic_order_without_4f_moments": "none"}, "notes_on_the_results": {"notes": ["The plasma frequency is 1.68 eV along a, 1.67 along c and 1.53 along b, with a root mean square of 1.63. On their own k-mesh, these sums have 0.78 states per eV and atom at the Fermi level.", "The resistivity times λ is 31.8 × 10⁻¹⁶ Ω m² along c, 38.0 along a and 39.4 along b, with a harmonic mean of 36.1."]}, "run_times": {"this_property": ["Our DFT code, r²SCAN single point with band energies, 7 runs (18 atoms, 96 k-points): from 23 s (bands at 38 k-points) to 64 s (bands at 591 k-points) on 16 vCPUs (AMD EPYC), summing to 5.2 min.", "BoltzTraP2, band interpolation and Boltzmann transport, 4 runs (18 atoms, 10 bands): from 3 s (38 irreducible k-points) to 4 s (591 irreducible k-points) on 4 vCPUs (AMD EPYC), summing to 13 s.", "Together these used 84 vCPU-minutes."]}}